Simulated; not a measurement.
{"formula": "GaAl3N4", "space_group": "Cm", "property": "core-level binding energy in X-ray photoemission", "of": {"line": "Ga 2p3/2"}, "method": {"name": "HSE06 without the valence electrons' spin–orbit coupling, with a core electron taken out of one atom in a supercell of 72 atoms, and the valence electrons relaxed (ΔSCF)", "program": "dft", "known_error": "In our tests without moments, this calculation in HSE06 put 15 measured lines of elements past Ti too low by 0.4 to 2.8 eV, so only differences between one element's crystals should be set against measurements."}, "notes": ["The hole leaves the supercell charged. The DFT code adds 0.51 eV for its periodic images, with the electrons' permittivity of 4.4 to 4.6 that it gives in r²SCAN.", "Counted from the valence band's top, an energy tells as much of that top as of the atom's charge, and a spectrum that is counted from the Fermi level would lie higher.", "The energies are the calculation's own, with no measured line to set their scale. In the supercell, the DFT code's search for a lower state of the electrons was off. Satellites, vibrations and surfaces are left out.", "The remaining notes are on the crystal's structure and ground state.", "The gap in r²SCAN is typically 20 to 30% too narrow, by our tests."], "structure": {"cell": {"a": 11.437, "b": 3.125, "c": 5.41, "beta": 118.23}, "sites": [["Ga", "2a", 0, 0, 0], ["Al", "2a", 0.2479, 0, 0.5825], ["Al", "2a", 0.4992, 0, 0.4999], ["Al", "2a", 0.7503, 0, 0.0836], ["N", "2a", 0.1937, 0, 0.1936], ["N", "2a", 0.4357, 0, 0.7633], ["N", "2a", 0.6886, 0, 0.6899], ["N", "2a", 0.9389, 0, 0.2791]], "relaxed_in": "r²SCAN", "starting_structure": "an ordered model of a disordered alloy, made by putting other elements into a structure from the Materials Project or the Crystallography Open Database and relaxing it with the learned potential PET-OMat"}, "values": {"binding_energy_from_the_valence_band_top_eV": 1112.0, "counted_from": "the valence band's top"}, "ground_state": {"method": "r²SCAN", "program": "dft", "energy_above_hull_meV_per_atom": 5, "magnetic_order": "none"}, "notes_on_the_results": {"notes": ["The same calculation in plain r²SCAN gives 1118.01 eV. Part of that difference is the core's own, and alike in all of the element's crystals."]}, "run_times": {"this_property": ["HSE06 single point (8 atoms, 48 k-points): 8 s on 16 vCPUs (AMD EPYC).", "r²SCAN DFPT permittivity and Born charges with their ground state (8 atoms, 120 k-points, further k-points of its own for the field's response): 10 s on 16 vCPUs (AMD EPYC).", "pydefect, image-charge correction: 1 s on 4 vCPUs (Intel Xeon).", "HSE06 ΔSCF core-level binding energy from a ground state and a spin-polarised core-hole run (72 atoms, 6 k-points): 22 min on 16 vCPUs (AMD EPYC).", "r²SCAN single point (8 atoms, 54 k-points): 6 s on 4 vCPUs (AMD EPYC).", "r²SCAN ΔSCF core-level binding energy from a ground state and a spin-polarised core-hole run (72 atoms, 6 k-points): 55 s on 16 vCPUs (AMD EPYC).", "Together these used 6.1 vCPU-hours."]}}